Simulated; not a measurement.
{"formula": "BeSiAsP", "space_group": "Cc", "property": "relaxed structure and formation energy", "method": {"name": "r²SCAN", "program": "dft", "known_error": "On compounds other than oxides and halides in our tests, it missed measured formation enthalpies by 0.06 eV per atom and volumes by 1.6% on average. Its competing phases and elements may have used any of our builds. Put on one zero, their energies agreed within 0.13 meV per atom in nine of ten, but about one magnetic run in fifty ended in another state."}, "notes": ["A learned potential took the relaxation's first steps, and DFT finished it. No distortion of lower symmetry was looked for, except any that an order of spins or orbitals brings, so the crystal may be unstable against one.", "The hull is built from a list of measured and predicted phases of these elements, in the same method. Most of those were relaxed by a learned potential and then loosely by DFT, which in a few left the potential's cell as it was.", "The formation energy is relative to hcp Be, diamond Si, black As (not its usual form) and black P (measured enthalpies usually start from red P or else from white P, which lies higher).", "Our list of phases has no other structure of this formula, so none was compared.", "The gap in r²SCAN is typically 20 to 30% too narrow, by our tests."], "structure": {"cell": {"a": 7.39, "b": 7.39, "c": 6.372, "beta": 125.22}, "sites": [["Be", "4a", 0, 0.133, 0], ["Si", "4a", 0.0134, 0.3807, 0.4999], ["As", "4a", 0.1241, 0.1164, 0.7501], ["P", "4a", 0.1392, 0.3685, 0.2499]], "relaxed_in": "r²SCAN", "before_relaxation": {"source": "a calculated one from the Open Quantum Materials Database", "space_group": "Cc", "cell": {"a": 7.416, "b": 7.416, "c": 6.4, "beta": 125.15}, "sites": [["Be", "4a", 0, 0.1344, 0], ["Si", "4a", 0.0149, 0.3811, 0.5], ["As", "4a", 0.1226, 0.1139, 0.75], ["P", "4a", 0.1419, 0.3669, 0.25]]}}, "values": {"formation_energy_eV_per_atom": -0.371, "energy_above_hull_meV_per_atom": 4, "cohesive_energy_eV_per_atom": 4.05, "band_gap_eV": 1.35, "gap_is_direct": true, "least_direct_gap_eV": 1.35, "density_g_per_cm3": 3.34, "volume_Å3_per_atom": 17.77, "magnetic_order": "none", "dimensions_of_bonding": 3, "is_polar": true, "nearest_neighbours_Å": {"Be–P": 2.18, "Be–As": 2.25, "Si–P": 2.26}, "neighbours": {"Be": "2 P at 2.18 Å and 2 As at 2.25 and 2.26 Å [BeP₂As₂ tetrahedron, angles 107 to 114°]", "Si": "2 P at 2.26 Å and 2 As at 2.35 Å [SiP₂As₂ tetrahedron]", "As": "2 Be at 2.25 and 2.26 Å and 2 Si at 2.35 Å", "P": "2 Be at 2.18 Å and 2 Si at 2.26 Å"}, "shortest_distances_of_other_pairs_Å": {"Be–Si": 3.6, "Be–Be": 3.64, "Si–Si": 3.64}, "lowest_mixture_of_other_formulas": [{"formula": "BeSiAs2", "space_group": "I-42d", "share_of_atoms": 0.5, "formation_energy_eV_per_atom": -0.296, "structure_is_from": "the Materials Project"}, {"formula": "BeSiP2", "space_group": "I-42d", "share_of_atoms": 0.5, "formation_energy_eV_per_atom": -0.453, "structure_is_from": "the Materials Project"}], "energy_above_that_mixture_meV_per_atom": 4}, "notes_on_the_results": {"notes": ["Through its 2 As and 2 P, Be shares corners with 4 Be (Be–P/As–Be 112 to 113°) and 8 Si. Through its 2 As and 2 P, Si shares corners with 8 Be and 4 Si (Si–P/As–Si 105 to 107°).", "The relaxed crystal is itself among the listed phases, one from OQMD.", "No moments survive from a start with parallel spins.", "The band gap is direct, at Γ."]}, "run_times": {"relaxation_and_ground_state": ["The learned potential PET-MAD, first guess at the structure, which DFT may not use (8 atoms): 11 s on 4 vCPUs (AMD EPYC).", "r²SCAN single point, 2 runs (8 atoms): 10 s (75 k-points, spin-polarised) and 12 s (245 k-points) on 4 vCPUs (AMD EPYC).", "r²SCAN relaxation (8 atoms, 75 k-points, 5 steps): 10 s on 4 vCPUs (AMD EPYC).", "r²SCAN single point with band energies, 6 runs (8 atoms, 75 k-points): from 6 s (bands at 20 k-points) to 15 s (bands at 129 k-points) on 4 vCPUs (AMD EPYC), summing to 50 s.", "Together these used 6.2 vCPU-minutes."]}}